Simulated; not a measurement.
{"formula": "Na2U2O5F2", "space_group": "I4/mmm", "property": "orbital make-up of the electronic states", "method": {"name": "r²SCAN+U (U = 1 eV on uranium), with Löwdin's projections of the states", "program": "dft", "known_error": "We haven't tested it with a U on an f shell, and without a U another choice of orbitals often changes a share by 10 to 60% of itself, and typically moves a centre by 0.1 eV, or by 0.3 for an early metal's d and 0.7 for a metal's p."}, "notes": ["The DFT code projects the states on free atoms' orbitals, made orthogonal by Löwdin's method, and our own script averages over energy, so counts and shares are approximate.", "A shell's centre is the mean energy of the middle 80% of its filled states, over all its element's atoms, and its marks are the means around their 10% and 90% points. Its count includes its share of the bonds, so a formally empty shell has one too.", "What a shell has below the lowest energy that is counted, as in the 2s bands of N, O and F, is left out, so its count can be short.", "Energies are from the valence-band top, and states are counted down to −12 eV. A shell may have gaps between its marks, so its centre is a mean and needn't be a level. Weight in a distant band can pull a mark far out, and the centre too.", "The U lowers the filled states of the shell that it acts on and raises the empty ones, so these figures depend on its size.", "In reality the 5f states of U are much changed by spin–orbit coupling and by correlation, which are left out, so their figures are only a rough guide.", "The shares of the highest filled and the lowest empty state are means over any states that are degenerate with them. Those within 0.3 eV can differ, since a flatter band nearby can outweigh that state.", "The rest of the states lies in shells that aren't named, such as most elements' outer s, or in no orbital, as between the atoms. Most metals' empty p shells aren't projected on, so their neighbours' counts and shares take in part of that weight.", "The d shell of U is wide enough to take in part of the neighbours' states, so its weight in the filled states can be too high.", "The remaining notes are on the crystal's structure and ground state.", "The ground state's moments on uranium are the spins alone, without the orbital moments that spin–orbit coupling brings. The real moments on uranium, and their order, may be quite different, or they may vanish.", "In our tests on UO₂, CeO₂ and CeF₃, the gap in r²SCAN+U was about 1 to 3 eV too narrow (against the measured gaps in Chen and Kaltsoyannis, J. Phys. Chem. C 126, 11426, 2022; Lukens et al., Chemical Science, 2023; and Itoh et al., Journal of Luminescence, 2009).", "With spin–orbit coupling a gap in r²SCAN+U is usually too narrow, so it needn't be nearer the real one than the gap without.", "r²SCAN+U can choose the wrong magnetic order, or give one to a crystal that really has none."], "caution": "The crystal's structure or ground state is in some doubt; see the notes after the results.", "values": {"filled_shells": {"U 6d": {"electrons_per_atom": 1.5, "centre_eV": -3.85, "lower_mark_eV": -5.0, "upper_mark_eV": -2.4}, "U 5f": {"electrons_per_atom": 2.5, "centre_eV": -1.57, "lower_mark_eV": -3.7, "upper_mark_eV": 0.0}, "O 2p": {"electrons_per_atom": 4.6, "centre_eV": -2.73, "lower_mark_eV": -4.4, "upper_mark_eV": -1.6}, "F 2p": {"electrons_per_atom": 5.6, "centre_eV": -4.29, "lower_mark_eV": -5.1, "upper_mark_eV": -3.0}}, "shares_within_0.3_eV_of_the_valence_band_top_percent": {"U 5f": 98, "O 2p": 1}, "shares_within_0.3_eV_of_the_conduction_band_bottom_percent": {"U 5f": 92, "O 2p": 3, "F 2p": 1, "U 6d": 1, "the rest": 3}, "shares_of_the_highest_filled_state_percent": {"U 5f": 98, "O 2p": 1, "U 6d": 1}, "shares_of_the_lowest_empty_state_percent": {"U 5f": 92, "O 2p": 2, "F 2p": 1, "U 6d": 1, "the rest": 4}}, "structure": {"cell": {"a": 4.231, "c": 20.581}, "sites": [["Na", "4e", 0, 0, 0.3163], ["U", "4e", 0, 0, 0.1017], ["O", "2a", 0, 0, 0], ["O", "8g", 0, 0.5, 0.1159], ["F", "4e", 0, 0, 0.2104]], "relaxed_in": "r²SCAN+U (U = 1 eV on uranium)", "starting_structure": "a calculated one from the Alexandria database"}, "ground_state": {"method": "r²SCAN+U", "program": "dft", "energy_above_hull_meV_per_atom": 64, "magnetic_order": "antiferromagnetic"}, "notes_on_the_results": {"notes": ["The remaining notes are on the crystal's structure and ground state.", "The electrons with a U may settle in several states, and this is the lowest that a search found in this cell."]}, "run_times": {"this_property": ["r²SCAN+U single point with density of states (22 atoms, 5×5×5 k-mesh, 10×10×10 k-mesh for the density of states, spin-polarised): 2.1 min on 16 vCPUs (Intel Xeon)."]}}